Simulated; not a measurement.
{"formula": "DyCo2Si2", "space_group": "I4/mmm", "property": "phonon spectrum", "method": {"name": "harmonic phonons by finite displacements in r²SCAN", "program": "Our DFT code for the forces and phonopy 4.13 for the interpolation, with our own scripts for the force constants and sums", "known_error": "In our tests on crystals that r²SCAN makes metals without moments, the entropy at 298 K was typically 2% from the measured one and at worst 13% too low (13 crystals), the highest optical frequency at Γ, without any longitudinal shift, typically 4% and at worst 14% (14), and the zone's boundary wasn't tested."}, "notes": ["The force constants are from frozen waves at 10 distinct wavevectors, on a superlattice that is at least 10 Å across.", "The electrons are smeared by 0.15 eV, which weakens any anomaly that comes from the Fermi surface.", "The sums over the modes are given whether or not the crystal survives to each temperature, and leave out anharmonicity, thermal expansion and the electrons' part.", "The sums also lack the part of the 4f electrons that are held in the core.", "The k-points can move a metal's low modes far: in our tests a denser mesh raised one by half in one metal, and made a large imaginary one real in another.", "An instability that the Fermi surface causes between the calculated wavevectors could be missed, as could a weak one to a uniform strain.", "The Debye temperature is that of a Debye spectrum with the same mean frequency, and can lie far from the usual one, which rests on the sound waves.", "The dispersion's lines are in the reciprocal axes of the conventional cell, and run from Γ up to the wave that doubles the primitive cell. A point with * is interpolated, which is least sure for the lowest branches, and can make a real mode imaginary.", "Wavevectors q are in the reciprocal axes of the conventional cell.", "Our tests of these vibrations against measurement had no crystal with a partly filled 4f shell in the core.", "The remaining notes are on the crystal's structure and ground state.", "Dy is calculated as trivalent, with its 4f electrons held in the core, so their moment and levels are left out. Its PAW file is pslibrary's, regenerated with an added f projector that was set by agreement with VASP."], "structure": {"cell": {"a": 3.846, "c": 9.709}, "sites": [["Dy", "2a", 0, 0, 0], ["Co", "4d", 0, 0.5, 0.25], ["Si", "4e", 0, 0, 0.3707]], "relaxed_in": "r²SCAN", "starting_structure": "a measured one from the Crystallography Open Database"}, "values": {"has_imaginary_modes": false, "highest_frequency_cm-1": 416, "optical_frequencies_at_gamma_cm-1": [148, 149, 149, 238, 243, 243, 367, 394, 394, 405, 405, 416], "frequencies_at_zone_boundary_cm-1": {"q = (1/2, 0, 1/2)": [97, 123, 128, 156, 182, 199, 201, 242, 249, 357, 386, 393, 394, 397, 399], "q = (1/2, 1/2, 0)": [101, 111, 114, 172, 188, 194, 227, 249, 249, 373, 386, 390, 396, 398, 406], "q = (0, 0, 1)": [104, 105, 105, 134, 134, 179, 230, 230, 241, 353, 378, 393, 393, 400, 400]}, "dispersion_cm-1": {"(ζ, 0, 0)": {"ζ = 0": [0, 0, 0, 148, 149, 149, 238, 243, 243, 367, 394, 394, 405, 405, 416], "ζ = 1/4*": [81, 81, 111, 143, 157, 168, 231, 232, 254, 364, 392, 394, 401, 401, 403], "ζ = 1/2": [96, 122, 125, 175, 183, 184, 198, 244, 250, 361, 380, 393, 395, 396, 399], "ζ = 3/4*": [91, 106, 114, 155, 177, 181, 218, 232, 245, 348, 381, 394, 396, 397, 399], "ζ = 1": [104, 105, 105, 134, 134, 179, 230, 230, 241, 353, 378, 393, 393, 400, 400]}, "(ζ, ζ, 0)": {"ζ = 0": [0, 0, 0, 148, 149, 149, 238, 243, 243, 367, 394, 394, 405, 405, 416], "ζ = 1/8*": [50, 59, 91, 144, 155, 156, 234, 240, 248, 364, 394, 395, 402, 405, 405], "ζ = 1/4": [87, 99, 128, 145, 170, 191, 228, 229, 256, 363, 386, 393, 399, 401, 403], "ζ = 3/8*": [104, 106, 120, 168, 175, 210, 221, 238, 253, 368, 385, 389, 395, 402, 403], "ζ = 1/2": [101, 111, 114, 172, 188, 194, 227, 249, 249, 373, 386, 390, 396, 398, 406]}, "(0, 0, ζ)": {"ζ = 0": [0, 0, 0, 148, 149, 149, 238, 243, 243, 367, 394, 394, 405, 405, 416], "ζ = 1/4*": [34, 34, 48, 148, 148, 150, 238, 242, 242, 365, 394, 394, 405, 405, 411], "ζ = 1/2": [66, 66, 85, 145, 145, 156, 239, 239, 240, 361, 394, 394, 399, 403, 403], "ζ = 3/4*": [92, 92, 101, 139, 139, 170, 233, 233, 241, 356, 384, 394, 394, 401, 401], "ζ = 1": [104, 105, 105, 134, 134, 179, 230, 230, 241, 353, 378, 393, 393, 400, 400]}}, "density_of_states": {"bin_width_cm-1": 25, "percent_of_modes": [0, 0, 1, 6, 12, 2, 9, 8, 5, 13, 3, 0, 0, 0, 6, 24, 10]}, "mean_frequency_cm-1": 258, "mean_frequency_by_element_cm-1": {"Dy": 114, "Co": 240, "Si": 349}, "debye_temperature_of_the_mean_frequency_K": 496, "widest_gap_cm-1": 92, "branch_groups": [{"branches": 9, "range_cm-1": [0, 256], "kinetic_energy_percent": {"Co": 54, "Dy": 33, "Si": 13}}, {"branches": 6, "range_cm-1": [348, 416], "kinetic_energy_percent": {"Si": 80, "Co": 20}}], "zero_point_energy_meV_per_atom": 48.0, "vibrational_free_energy_meV_per_atom": {"50 K": 48, "100 K": 46, "200 K": 34, "298 K": 13, "600 K": -90, "1000 K": -285}, "vibrational_entropy_J_per_K_mol_atoms": {"50 K": 1.4, "100 K": 6.1, "200 K": 16.2, "298 K": 24.3, "600 K": 40.4, "1000 K": 52.8}, "isochoric_heat_capacity_J_per_K_mol_atoms": {"50 K": 3.7, "100 K": 10.4, "200 K": 18.5, "298 K": 21.6, "600 K": 24.0, "1000 K": 24.6}, "isochoric_specific_heat_at_298_K_J_per_g_K": 0.32, "mean_on_site_force_constant_N_per_m": {"Dy": 134, "Co": 224, "Si": 213}, "rms_displacement_along_one_axis_at_298_K_Å": {"Dy": 0.065, "Co": 0.059, "Si": 0.063}, "rms_displacement_along_one_axis_at_0_K_Å": {"Dy": 0.031, "Co": 0.037, "Si": 0.044}, "rms_displacement_by_axis_at_298_K_Å": {"Dy": {"c": 0.071, "perpendicular to c": 0.062}, "Co": {"c": 0.064, "perpendicular to c": 0.057}, "Si": {"c": 0.065, "perpendicular to c": 0.062}}}, "ground_state": {"method": "r²SCAN", "program": "our DFT code", "energy_above_hull_meV_per_atom": 0, "magnetic_order_without_4f_moments": "none"}, "notes_on_the_results": {"notes": ["The zone's boundary is listed only where a wave doubles the cell. The softest mode there has 98% of its kinetic energy on Dy, and moves the atoms mostly along c. Dy moves furthest."]}, "run_times": {"this_property": ["Our DFT code, r²SCAN single point (5 atoms, 2,048 k-points): 29 s on 4 vCPUs (Intel Xeon).", "Our DFT code, r²SCAN single point, 35 runs: from 30 s (5 atoms, 2,048 k-points) to 4.1 min (20 atoms, 512 k-points) on 16 vCPUs (Intel Xeon), summing to 69 min.", "phonopy, phonon spectrum and thermal properties from given force constants (5 atoms): 1 s on 4 vCPUs (AMD EPYC).", "phonopy, phonon density of states from given force constants (5 atoms): 1 s on 4 vCPUs (AMD EPYC).", "phonopy, phonon dispersion from given force constants (5 atoms): 2 s on 4 vCPUs (AMD EPYC).", "Together these used 19 vCPU-hours."]}}